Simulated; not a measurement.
{"formula": "CoPdCu", "space_group": "P4/nmm", "property": "magnetocrystalline anisotropy and orbital moments", "method": {"name": "r²SCAN with spin–orbit coupling, in the projected form, by second variation, summed by tetrahedra", "program": "dft", "known_error": "On 20 ferromagnetic metals in our tests, given their measured structures and orders, it had the measured easy direction for 16 and the anisotropy constant within a factor of two for 10, but another order can reverse its sign. r²SCAN has no unique form for spins that can tilt. On 60 random magnets with small cells, in the DFT code but with smearing, older PAW data and coarser k-meshes, the spin–orbit part in its multicollinear form, which we trust less, differed from the projected form's by a median of 21%, and had the other sign for 6. In the projected form, second variation came within 10% of self-consistent runs for 56 of the 58 of those that had both."}, "notes": ["The anisotropy field is 2K/M, the magnetic hardness is √(K/μ₀M²), and the bound on the energy product is for a coercivity as large as that field.", "The anisotropy is for 0 K, and includes the dipolar energy. We haven't tested the orbital moments against measurements.", "The remaining notes are on the crystal's structure and ground state.", "r²SCAN puts the magnetic metals Cr, Fe and Co too low in energy beside many of their compounds, so one that has been made can seem unstable, most of all where that element is among its competing phases.", "r²SCAN can give a metal moments that are too large, or that the real one lacks, and can choose the wrong order."], "caution": "The crystal's structure or ground state is in some doubt; see the notes after the results.", "structure": {"origin_choice": 2, "cell": {"a": 2.899, "c": 9.005}, "sites": [["Co", "2c", 0.25, 0.25, 0.0661], ["Pd", "2c", 0.25, 0.25, 0.7521], ["Cu", "2c", 0.25, 0.25, 0.4264]], "relaxed_in": "r²SCAN", "starting_structure": "a calculated one from the Alexandria database"}, "values": {"anisotropy_constant_MJ_per_m3": 0.92, "anisotropy_energy_meV_per_magnetic_atom": 0.22, "easy_axis": "c", "direction_is_clear_of_the_k_point_error": true, "anisotropy_field_T": 3.5, "magnetic_hardness_parameter": 1.63, "bound_on_the_energy_product_kJ_per_m3": 86, "spin_magnetisation_T": 0.66, "orbital_moments_μB": {"spins along c": {"Co": 0.083, "Pd": 0.018}, "spins along a": {"Co": 0.073, "Pd": 0.018}}}, "ground_state": {"method": "r²SCAN", "program": "dft", "energy_above_hull_meV_per_atom": 65, "magnetic_order": "ferromagnetic"}, "notes_on_the_results": {"notes": ["Spin–orbit coupling is added to the collinear state by second variation. In r²SCAN the spin moments within atomic spheres are Co 2.15, Pd 0.12 μB.", "The easy axis is c. Spins at right angles to it, along a, cost 0.217 meV per magnetic atom more, so K = 0.92 MJ/m³, to within about 0.11 from the k-points and how they are summed.", "In meV per magnetic atom, the energy along a less that along c is made of +0.229 from spin–orbit coupling in second variation with smearing, +0.054 from removing the smearing and −0.066 from the dipolar fields between the atoms (without a sample's shape). Half the change in each element's spin–orbit energy is Co +0.218, Pd +0.010, Cu +0.004. That splits what two elements cause together equally between them, and would add up to the first part if second order were exact.", "Orbital moments are means over a site's atoms, projected on orthogonalised (Löwdin) atomic orbitals, in second variation, and positive where parallel to the atom's spin.", "The dipolar part is summed over the spin density of the run without spin–orbit coupling. It leaves out each atom's field on itself, taking an atom to be all the points that lie nearest to it. With touching spheres as the atoms, it would be −0.064 meV per magnetic atom, in place of −0.066.", "In its projected form, r²SCAN sees the spin density only along the direction that is being tested, so a tilt of the spins away from that direction has no exchange field.", "The finest k-mesh has 13,122 points. The directions' energies are summed on it by tetrahedra, which have no smearing but converge more slowly with the k-mesh. The density, the spin and orbital moments and the elements' shares have a Gaussian smearing of 0.1 eV. The PAW data and the cutoff, of 561 eV, are the defaults of the DFT code.", "The remaining notes are on the crystal's structure and ground state.", "The crystal's relaxation moved far from the starting structure.", "The crystal's relaxation began in space group P2_1/m with 6 atoms in the primitive cell, and ended within 0.03 Å of the higher symmetry of space group P4/nmm."]}, "run_times": {"this_property": ["r²SCAN single point (6 atoms, 486 k-points, spin-polarised): 23 s on 4 vCPUs (Intel Xeon).", "NumPy and SciPy, dipolar sum over the spin density: 4 s on 4 vCPUs (Intel Xeon).", "r²SCAN single point with force-theorem magnetic anisotropy, continued from the converged state, 2 runs (6 atoms, 486 k-points, spin-polarised): 3.4 min (3,888-point k-mesh for the non-self-consistent bands) and 5.7 min (13,122-point k-mesh for the non-self-consistent bands) on 4 vCPUs (Intel Xeon).", "Together these used 38 vCPU-minutes."]}}